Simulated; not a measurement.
{"formula": "Gd2Cu(SO4)2(TeO3)2", "space_group": "P-1", "property": "magnetic ground state among collinear orders", "method": {"name": "r²SCAN+U (U = 3 eV on Cu)", "program": "dft", "known_error": "It can choose the wrong order, or give one to a crystal that really has none, and on three antiferromagnets of divalent Cu in our tests, r²SCAN with a U made the strongest coupling 1.3 to 1.9 times the measured one. Its competing phases and elements may have used one too. Put on one zero, their energies agreed within 0.13 meV per atom in nine of ten, but about one magnetic run in fifty ended in another state."}, "notes": ["The moments are spins alone, and a site's is that within a sphere whose radius is about 0.4 of its atom's shortest bond.", "A label such as O4 counts that element's sites, in the structure's order.", "The values with spin–orbit coupling rest on a further run, with no atom moved and the spins started along c. All the others leave it out.", "In our tests on ten oxides and oxychlorides of divalent Cu, the gap in r²SCAN with a U missed measured ones by 0.4 eV on average, and was from 1.0 too narrow to 0.4 too wide."], "caution": "Some of these results are doubtful; see the notes after them.", "structure": {"cell": {"a": 5.196, "b": 7.909, "c": 8.196, "alpha": 62.34, "beta": 74.11, "gamma": 85.33}, "sites": [["Gd", "2i", 0.0688, 0.2503, 0.5198], ["Cu", "1a", 0, 0, 0], ["Te", "2i", 0.4914, 0.7299, 0.1512], ["S", "2i", 0.2547, 0.7459, 0.7531], ["O", "2i", 0.1376, 0.747, 0.9361], ["O", "2i", 0.1465, 0.584, 0.7437], ["O", "2i", 0.1794, 0.9194, 0.5944], ["O", "2i", 0.2534, 0.928, 0.1543], ["O", "2i", 0.258, 0.5614, 0.3865], ["O", "2i", 0.2717, 0.1865, 0.7593], ["O", "2i", 0.4516, 0.2611, 0.2816]], "relaxed_in": "r²SCAN+U (U = 3 eV on Cu)", "starting_structure": "a measured one from the Crystallography Open Database"}, "values": {"magnetic_order": "ferromagnetic", "kind_of_order_is_decided_in_this_method": false, "net_moment_μB_per_formula_unit": 15.0, "magnetisation_T": 0.61, "site_moments_μB": {"Gd": 6.87, "Cu": 0.72, "O4": 0.06, "O6": 0.06}, "with_spin_orbit": {"sizes_of_spin_moments_μB": {"Gd": 6.84, "Cu": 0.72}, "net_spin_moment_μB_per_formula_unit": 14.94}, "without_it_on_the_same_k_points": {"sizes_of_spin_moments_μB": {"Gd": 6.87, "Cu": 0.72}, "net_spin_moment_μB_per_formula_unit": 15.0}, "list_of_orders": [{"order": "spins opposed in all of the Cu–Cu pairs at 5.20 Å, all of the Gd–Gd pairs at 3.83 Å and none at 4.25 Å", "energy_meV_per_magnetic_atom": -0.8}, {"order": "spins opposed in all of the Cu–Cu pairs at 5.20 Å, all of the Gd–Gd pairs at 3.83 Å and all at 4.25 Å", "energy_meV_per_magnetic_atom": -0.7}, {"order": "spins opposed in all of the Cu–Cu pairs at 5.20 Å, none of the Gd–Gd pairs at 3.83 Å and none at 4.25 Å", "energy_meV_per_magnetic_atom": -0.6}, {"order": "parallel spins", "energy_meV_per_magnetic_atom": 0}, {"order": "Cu opposed to Gd", "energy_meV_per_magnetic_atom": 0.7}]}, "ground_state": {"method": "r²SCAN+U", "program": "dft", "energy_above_hull_meV_per_atom": 0}, "notes_on_the_results": {"notes": ["By their coarse meshes of k-points, the list's energies can be several meV off.", "The magnetic order is undecided, since the lowest states are too close to rank with confidence. One of them has opposed spins and no net moment, and the values are for another.", "No state is clearly lower than this one, of those found from 17 collinear starts. The list's distances and energies, per Gd or Cu atom, are from rougher runs with fewer k-points, on the structure relaxed from parallel spins. With the full k-points, and relaxed only where that promised a gain, the best other state lies 0.8 meV per Gd or Cu atom lower. That is so slight that parallel spins are shown by convention. The gap depends on the order: in r²SCAN+U and on the same k-points, another state, with opposed spins and no net moment, has a gap that is 0.26 eV wider. The list leaves out further states, from −0.5 up.", "The electrons with a U may settle in several states, and this is the lowest that a search found in this cell."]}}